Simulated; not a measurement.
{"step": "MoCl4* + Si* → MoCl3* + SiCl*", "covered_by": "Si*, 6 in the cell, or 5.4 a nm²", "face": "Mo(321)", "about": "Part of a network of reactions for the thermal atomic layer deposition of Mo on itself. The slab was cut from the crystal at rev-vdW-DF2's lattice (a = 3.149 Å), and is 8.2 Å thick, with its lowest 45% of atoms held. It has narrow (110) terraces, between close-packed steps. In rev-vdW-DF2's tests of this slab with Cl, CO and an adatom, a finer k-mesh than the energies' moved an energy of adsorption by up to 0.02 eV (0.9%), a wider cell (where the site was the same) by 0.010 eV (0.5%), and more held layers by 0.007 eV (0.4%), where the percentages are of those energies' mean size.", "method": "Plane-wave PAW DFT in our DFT code. rev-vdW-DF2 made the structures and vibrations, from starts that learned potentials proposed, and r²SCAN+rVV10, optB88-vdW and RPBE are single points on those structures. optB88-vdW is close kin to rev-vdW-DF2, so their agreement shows little. RPBE has no dispersion, so it binds large fragments too weakly, to the slab and to each other. A star marks what is adsorbed. Energies are electronic, with no zero-point energy unless they say so. PET-MAD ran with D3 dispersion. The slab is Mo66, with its lowest 30 atoms held, in a cell of 1.11 nm² by 25 Å, with a dipole correction. Its k-mesh is 2×2 shifted for structures and 3×3 for energies, which are extrapolated from a Gaussian smearing of 0.2 eV. Each energy had a search for lower electronic states. rev-vdW-DF2's also tested for a magnet, and the other methods have spin only where it found one. In a bond or a structure the slab's atoms are marked (s) and the layer's (l), and z is from the slab's highest atom under the layer alone. Atoms count as bonded within 1.22 times the sum of their covalent radii plus 0.1 Å, and hollows of different stacking aren't told apart. Wavenumbers are with the slab held still, so by the reduced mass the stretch of a bond to one of its atoms is too low, by up to about half where that atom is much the lighter. The layer is held still too, so the stretch of a heavy atom's bond to one of its light atoms can be several times too low. The layer serves as the surface. Its atoms stay near their places in the lowest arrangement found in which all touch the slab, and none of the slab's moves by over about 1.8 Å. Each energy is taken against that layer alone. Whatever the equation names is added to the whole layer. Whether such a layer would form, or last at a process's temperature, isn't tested here. Each reactant and product is at its lowest found, in a cell of its own with the whole layer.", "the_layer_alone_in_rev-vdW-DF2": {"copies_by_their_bonds": {"Si to 6 Mo": 6}, "contacts_of_bonding_length_between_copies": {"Si–Si": 6}}, "search": "The learned potential PET-MAD began 18 scans and 40 guesses with the bonds half made, and refined the lowest. DFT tried 1 of its lowest paths, and a lower one may exist. Moves between sites are taken to be faster than the step.", "known_errors": ["Against 15 barriers of small molecules on Ru, Rh, Ir and NiAl, derived from measurements (three are those of functionals that match molecular beams, one of them RPBE), the mean absolute error was 0.41 eV (46% of the mean size) in rev-vdW-DF2, 0.50 (55%) in r²SCAN+rVV10, 0.35 (39%) in optB88-vdW and 0.16 (18%) in RPBE. On average rev-vdW-DF2 put the 7 from the gas 0.56 eV (77%) too low, the 5 splittings on the surface 0.29 eV (31%) too low and the 3 recombinations 0.28 eV (22%) too high. In rev-vdW-DF2, 29 differences between them of over 0.2 eV (0.87 on average) were 58% off, and 86% had the right sign. So rev-vdW-DF2 missed our pass mark (0.2 eV and 25%, with differences under 50% off and 85% right in sign). RPBE met it. Trends between faces are barely tested. No measured case had a halogen, a precursor or a large ligand, or was on Mo or a silicide.", "In all 26 whole reactions that were checked against tabulated enthalpies (of metal halides, carbonyls and RuO₄), all four methods put the way from the gaseous precursor to the film too far uphill, by a mean 1.6 to 1.9 eV a molecule (47% to 57% of the mean size). Their spread doesn't show this error, and how it's shared among the steps is unknown.", "That check is of clean faces. Among spectators only two values were checked, water's binding among O on Ru and CO's barrier to burning among O on Rh (with 0.44 of a layer, against the measured 0.5), and the mean absolute error was 0.18 eV (20% of the mean size) in rev-vdW-DF2, 0.33 (37%) in r²SCAN+rVV10, 0.18 (21%) in optB88-vdW and 0.27 (30%) in RPBE. These are too few for a pass.", "A lower arrangement may exist. A fragment that is no step's reactant has seldom had such a start.", "Of 161 random states and tops on covered faces, a search twice as long from another seed found one lower by over 0.1 eV for 29 (18%), by 1.12 eV at most, and only a higher one for 25. It found one for 1 of the 2 that had none.", "In 14 random cases with no spin in the narrower cells, VASP's r²SCAN+rVV10 gave the saddles' heights over their two ends within 0.008 eV of this program's on average (1.0% of their mean size), and 0.04 eV at worst."], "outcome": "The top is a saddle that was converged on DFT's forces, with a negative curvature along its mode. DFT relaxations from its two sides gave the structures before and after it. Those could stop at 0.05 eV/Å, so either may be a shelf and no true minimum.", "top_above_the_reactants_eV": {"covered": {"rev-vdW-DF2": 0.38, "r²SCAN+rVV10": 0.33, "optB88-vdW": 0.34, "RPBE": 0.2, "range": "0.18 eV, 58% of their mean size (0.05 eV without RPBE)"}, "clean": {"rev-vdW-DF2": 1.41, "r²SCAN+rVV10": 1.57, "optB88-vdW": 1.43, "RPBE": 1.31}}, "rise_of_the_top_from_the_clean_face_eV": {"rev-vdW-DF2": 2.17, "r²SCAN+rVV10": 2.44, "optB88-vdW": 2.15, "RPBE": 1.92, "range": "0.52 eV, 24% of their mean size (0.29 eV without RPBE)", "signs": "agree"}, "rates": {"about": "By transition-state theory, at kT/h over the highest in free energy of the top and the two sides, with no tunnelling, diffusion or count of equivalent paths. Where two fragments meet, a constant is per site, and is to be multiplied by both coverages. The adsorbate's atoms vibrate harmonically on a rigid slab, with imaginary modes and those under 50 cm⁻¹ raised to that, which understates the entropy of what is loosely bound. They leave out the layer's own vibrations and the entropy of its arrangements. The products apart have no energy here, so no rise to them is counted.", "°C": [200, 300, 400], "forward": {"rev-vdW-DF2_zero_point_change_to_the_top_eV": 0.0, "rev-vdW-DF2_prefactor_over_the_top_at_300_°C_per_s": "4.4e+12", "log10_rate_constant_per_s": {"rev-vdW-DF2": [8.6, 9.3, 9.8], "r²SCAN+rVV10": [9.1, 9.7, 10.2], "optB88-vdW": [9.1, 9.7, 10.1], "RPBE": [10.6, 10.9, 11.2], "range": [2.0, 1.6, 1.4], "range_without_RPBE": [0.5, 0.4, 0.4]}}}, "in_rev-vdW-DF2": {"apart": {"MoCl4*": "Mo to 4 Mo and 1 Si; Cl to 1 Si; Cl to 1 Mo; Cl to 2 Mo", "Si*": "Si to 4 Mo and 1 Si"}, "along_the_path": {"before": {"eV_against_the_top_on_the_structures_mesh": -0.21, "parting_Mo1–Cl4_Å": 2.32, "forming_Cl4–Si6_Å": 3.56, "bonded": "Mo to 1 Mo and 2 Si; Cl to 2 Mo (×2); Si to 4 Mo and 1 Si"}, "top": {"eV_against_the_top_on_the_structures_mesh": 0.0, "parting_Mo1–Cl4_Å": 2.99, "forming_Cl4–Si6_Å": 2.23, "bonded": "Mo to 2 Mo and 2 Si; Cl to 2 Mo; Cl to 1 Mo; Si to 4 Mo and 1 Si"}, "after": {"eV_against_the_top_on_the_structures_mesh": -0.56, "parting_Mo1–Cl4_Å": 4.75, "forming_Cl4–Si6_Å": 2.07, "bonded": "Mo to 2 Mo and 2 Si; Cl to 2 Mo; Cl to 1 Mo; Si to 4 Mo"}}, "at_the_top": {"bonds_to_the_slab_Å": {"Mo1–Si(l)": [2.41, 2.5], "Mo1–Mo(s)": [2.93, 3.33], "Cl2–Mo(s)": [2.54, 2.68], "Cl3–Mo(s)": [2.48], "Si6–Mo(s)": [2.45, 2.53, 2.67, 3.17], "Si6–Si(l)": [2.79]}, "own_bonds_Å": {"Mo1–Cl2": 2.58, "Mo1–Cl3": 2.44, "Mo1–Cl4": 2.99, "Mo1–Cl5": 2.31, "Cl4–Si6": 2.23}, "bader_charge_e": -1.18, "bader_charges_e": {"Mo1": 0.86, "Cl2": -0.58, "Cl3": -0.55, "Cl4": -0.67, "Cl5": -0.5, "Si6": 0.25}, "work_function_eV": {"the_layer_alone": 4.76, "with_it": 5.13}, "wavenumbers_cm-1": "78i 49 60 68 76 113 135 144 150 181 195 204 218 232 234 278 359 405", "structure_Å": "Mo1 0.00 0.00 2.44; Cl2 -2.57 0.01 2.22; Cl3 -0.39 -2.41 2.48; Cl4 0.41 2.84 3.28; Cl5 1.81 -0.22 3.84; Si6 0.85 4.00 1.43; Mo(s) -1.51 -0.66 0.02; Mo(s) 0.55 -2.39 0.18; Si(l) -0.40 1.65 0.60; Si(l) 1.66 0.08 0.70; Mo(s) -3.42 1.33 0.04; Mo(s) 1.59 2.56 -0.70; Mo(s) -0.52 4.45 -0.64; Mo(s) 2.60 5.02 0.06; Mo(s) 0.57 6.86 0.09"}}, "notes": ["The equation's Si* is a further atom on the whole layer, which is often bound more weakly than the layer's own, and its coverage isn't the layer's. Handing the same piece to the layer's own atoms is another step, the plain splitting."], "doubts": ["Some of these results are doubtful; see the notes after them."], "notes_on_the_results": {"doubts": ["On PET-MAD 25 of 112 starts of MoCl4* broke up, so it may split as it lands. Its state is only the lowest that stayed whole.", "In rev-vdW-DF2 1 of 5 starts of MoCl4* on the clean face didn't stay as they were. The lowest of those became MoCl2* + 2 Cl*, 1.58 eV below the given state, which may be short-lived.", "On PET-MAD 82 of 112 starts of MoCl4* on the clean face broke up, so it may split as it lands. Its state is only the lowest that stayed whole."]}, "run_times": ["a search for a fragment's layers with the learned potential PET-MAD (92 atoms): 1,812 s on 16 vCPUs (AMD EPYC).", "anneals by molecular dynamics, and relaxations with a learned potential, and not DFT (72 atoms): 118 s on one shared H100.", "relaxations with a learned potential, and not DFT (72 atoms): 1 s on one shared H100.", "rev-vdW-DF2 relaxation of a slab in our DFT code, 3 runs (72 atoms): 62 to 80 s each on 16 vCPUs (AMD EPYC, Intel Xeon).", "rev-vdW-DF2 single point on a slab in our DFT code, with a search for lower electronic states, 3 runs (72 to 78 atoms): 23 to 1,065 s each on 16 vCPUs (AMD EPYC, Intel Xeon).", "a search for a fragment's poses with the learned potential PET-MAD (77 atoms): 863 s on 16 vCPUs (AMD EPYC).", "a search for a step's saddles with the learned potential PET-MAD (78 atoms): 1,454 s on 16 vCPUs (AMD EPYC).", "rev-vdW-DF2 search for a saddle and its ends in our DFT code, with the learned potential PET-MAD choosing the steps (78 atoms): 462 s on 16 vCPUs (AMD EPYC).", "r²SCAN+rVV10 single point on a slab in our DFT code, with a search for lower electronic states, 2 runs (72 to 78 atoms): 201 to 482 s each on 16 vCPUs (AMD EPYC, Intel Xeon).", "optB88-vdW single point on a slab in our DFT code, with a search for lower electronic states, 2 runs (72 to 78 atoms): 59 to 63 s each on 16 vCPUs (AMD EPYC, Intel Xeon).", "RPBE single point on a slab in our DFT code, with a search for lower electronic states, 2 runs (72 to 78 atoms): 57 to 68 s each on 16 vCPUs (AMD EPYC, Intel Xeon).", "rev-vdW-DF2 force constants of an adsorbate by finite differences in our DFT code (78 atoms): 481 s on 16 vCPUs (AMD EPYC)."]}